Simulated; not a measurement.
{"subject": "A step of wet etching: the Ge–Si bond of GeH₂(SiH₃)–SiH₃, attacked in water by H₃PO₄, with 3 further water molecules", "context": "The cluster is a free molecule that stands for one site of SiGe, with no lattice to hold it. The etchant is met in hot phosphoric acid. Clusters and etchants are crossed systematically, so this needn't be a workable etch, and one step's rate isn't a film's etch rate.", "cluster_smiles": "[SiH3][GeH2:1][SiH3:2]", "etchant_smiles": "[OH:3]P(O)(O)=O", "numbered_atoms": "1 is the centre, 2 leaves it, and 3 or an atom like it attacks. Protons on N, O, S and halogens are free to move, so the names are of the starting forms.", "total_charge": 0, "method": {"search": "A learned potential (OrbMol-v2), with a correction for the solvent that we fitted to DFT, searched at random for the complexes, intermediates and saddles, with protons passing directly or by way of the other molecules. It kept only paths on which the named etchant breaks the named bond, though a water may bind the centre too, and which leave the cluster's other bonds whole. So an attack by another of the molecules, on another bond or on a capping group may be faster. Most of that search ran on a quicker network that we taught to copy the potential, which then refined the lowest. All structures are closed shells, so no path by way of radicals, or of the solid's own electrons and holes, was searched.", "structures_and_vibrations": "B3LYP-D4 in PySCF, in a C-PCM continuum of water with SMD's radii (but at least 2 Å for metals), then converged the lowest candidates, followed each saddle downhill to both its ends by relaxations in short steps, and gave the vibrations, by differences of its forces. Its basis is def2-SVP on H to F, and def2-TZVP on heavier atoms without the main groups' f functions, with diffuse functions on N, chalcogens and halogens. Every structure, vibration and energy here is from DFT or beyond. ", "energies": "Final energies are single points by PySCF, in the def2-TZVPD basis with density fitting, in SMD's continuum of water at 25 °C, with SMD18's radii for Br and I and at least 2 Å for each metal. Elements past Kr have def2's scalar-relativistic core potentials, and there is no other relativity, no spin–orbit coupling and no counterpoise correction. The second continuum is C-PCM, with 1.2 times the van der Waals radii (1.32 Å for H, and at least 2.4 Å for metals) and no surface tensions. The values in a vacuum are on the same structures. There most ions with two or more negative charges don't bind their last electrons, which only the basis holds in. CCSD(T) is a composite estimate of its basis limit in a vacuum, with ωB97M-V's solvation energy added: Hartree–Fock in quadruple zeta, MP2's correlation extrapolated from triple and quadruple zeta (both by PySCF), and Psi4's DLPNO-CCSD(T) less its local MP2 in triple zeta, with its normal cut-offs, but for a tight one on pairs and looser ones on triples. The bases are jun-cc-pV(n+d)Z for H, B to F and Al to Cl, cc-pwCVnZ for the d block, and aug-cc-pwCVnZ less its highest diffuse shell for the heavier p block, with core potentials from Cu on. The d block's outer cores and the heavier p block's d shells are correlated, and other cores are frozen. On 14 small reactions of ours, the local approximation was 0.014 eV (0.6% of their mean size) from canonical CCSD(T) on average, and at most 0.04 eV (3%), and bound every complex a little too weakly.", "charges_and_bond_orders": "Charges, Wiberg's bond orders (both in intrinsic atomic orbitals) and frontier levels are ωB97M-V's in SMD. Atoms are numbered by their lines in that point's own structure, and angles are in degrees.", "free_energies": "A free energy adds to each method's energy the zero-point and thermal terms of a rigid rotor and harmonic oscillator, with Grimme's free-rotor entropy for soft modes, at 1 mol/L. Each state is the lowest arrangement that was found for it, with no symmetry number or entropy of conformers, so values are for one bond. Changes of conformer and of hydrogen bonds, the moves of protons away from an intermediate's centre or within the reactants' and products' complexes, and a metal's uptake of water are all taken to be fast.", "barriers_and_rates": "The barrier is the largest rise in free energy along the path, from the separate reactants, their complex, or any intermediate that is reached before that rise's top. B3LYP-D4, with estimated thermal terms, judges which minima off the path are so reached. But where such a minimum seemed deep enough to raise the barrier, and its way in lay within about 30 kJ/mol of that top, ωB97M-V at 25 °C settles it for all methods. Every method's barrier is along the path that is lowest by ωB97M-V, which needn't be its own lowest. Rates are Eyring's, with no tunnelling or recrossing. The continuum is that of pure water at 25 °C at every temperature, which is a rough stand-in for a hot or concentrated bath, and its own entropy is counted in the energy. Bringing molecules together costs a gas's entropy here, so a barrier from the separate reactants probably grows too fast with temperature, by roughly 15 kJ/mol in 100 K, and these rates give no reliable activation energy."}, "known_errors": "These calculations missed their check against measurements, in every method. On 31 measured rates of molecules in water, ωB97M-V's barriers are 13 kJ/mol (17%) off on average, which is over a hundredfold in rate. It orders 49 of 53 clearly different pairs of molecules' rates rightly, but its differences are about as far off as the measured ones are large. Against 19 etch rates of Si, Ge and their compounds, each taken as one site's barrier, it's 27 kJ/mol (30%) off, and orders only 16 of 21 clear pairs rightly, so it doesn't predict selectivities. Its 22 activation energies are 30 kJ/mol (51%) too low on average. No molecule tested an oxidation, fluoride's attack on Si, or any bond of Si or Ge but Si–O, and nothing tested HfO₂, ZrO₂, a low-k film or any III–V compound but AlN. For bonds of Ge, ωB97M-V rightly makes SiGe slower than Si in TMAH, but with a barrier 40 kJ/mol (46%) too high. That of Ge in H₂O₂ is 57 (83%) too high, which wrongly makes it slower than Si there, though it really etches far faster. In our own tests, three new searches in place of the one, with an earlier and less thorough way of following them up, moved 102 barriers by 4 kJ/mol (6%) on average, 13 of them by over 10, and by at most 26. Converging and vibrating the structures again in a triple-zeta basis on every atom moved 21 smaller cases' barriers by 1.2 kJ/mol (1.4%) on average, and by at most 4. The forces leave out the grid's response. Adding it, on a finer grid, moved 34 structures' free energies by 0.3 kJ/mol on average (0.4% of a typical barrier), and by at most 3.", "separate_reactants": {"about": "The zero of every level is the cluster alone at 1 mol/L, and the etchant together with its waters at 1 mol/L, each in the continuum.", "cluster": {"centre": "Ge2", "centre's_charge": 0.05, "centre's_neighbours": [{"atoms": "Ge2–Si3", "group": "SiH₃, which leaves", "length_ang": 2.391, "bond_order": 1.0, "charge": 0.44}, {"atoms": "Ge2–Si1", "group": "SiH₃", "length_ang": 2.391, "bond_order": 1.0, "charge": 0.44, "angle_from_the_leaving_atom": 111}, {"atoms": "Ge2–H7", "group": "H", "length_ang": 1.545, "bond_order": 0.97, "charge": -0.07, "angle_from_the_leaving_atom": 109}, {"atoms": "Ge2–H8", "group": "H", "length_ang": 1.545, "bond_order": 0.97, "charge": -0.07, "angle_from_the_leaving_atom": 109}], "highest_filled_eV": -9.633, "lowest_empty_eV": 1.108}, "etchant_with_its_waters": {"molecules": "H₃PO₄ + 3 H₂O", "highest_filled_eV": -11.023, "imaginary_modes_counted_as_real_per_cm": ["14i"]}}, "mechanism": "direct: no adduct of the new group was found to lie on the path", "lowest_path_found": [{"point": "the reactants' complex", "molecules": "H₃PO₄ + GeSi₂H₈ + 3 H₂O", "free_energy_at_25_C_kJ_per_mol": {"ωB97M-V": 30.4, "PBE0-D3(BJ)": 29.5, "r²SCAN-D4": 30.8, "LC-ωPBE-D3(BJ)": 29.8, "ωB97M-V in C-PCM": 37.5}, "energy_without_thermal_terms_by_ωB97M-V_kJ_per_mol": -28.2, "centre": "Ge2", "centre's_charge": 0.05, "centre's_neighbours": [{"atoms": "Ge2–Si3", "group": "SiH₃, which leaves", "length_ang": 2.391, "bond_order": 1.0, "charge": 0.44}, {"atoms": "Ge2–Si1", "group": "SiH₃", "length_ang": 2.391, "bond_order": 1.0, "charge": 0.44, "angle_from_the_leaving_atom": 113}, {"atoms": "Ge2–H15", "group": "H", "length_ang": 1.548, "bond_order": 0.96, "charge": -0.07, "angle_from_the_leaving_atom": 108}, {"atoms": "Ge2–H16", "group": "H", "length_ang": 1.539, "bond_order": 0.97, "charge": -0.08, "angle_from_the_leaving_atom": 110}]}, {"point": "saddle 1", "what": "Between the two ends of its descents, Ge2–O7 forms, Ge2–Si3 breaks, H20 moves from O8 to O11, H25 moves from O9 to Si3 and H28 moves from O11 to O9.", "unstable_mode_per_cm": "548i", "that_mode_mostly_changes": ["Si3–H25", "O9–H25"], "free_energy_at_25_C_kJ_per_mol": {"ωB97M-V": 186.0, "PBE0-D3(BJ)": 179.5, "r²SCAN-D4": 175.5, "LC-ωPBE-D3(BJ)": 191.2, "ωB97M-V in C-PCM": 193.9}, "energy_without_thermal_terms_by_ωB97M-V_kJ_per_mol": 133.0, "centre": "Ge2", "centre's_charge": 0.53, "centre's_neighbours": [{"atoms": "Ge2–Si3", "group": "SiH₃, which leaves", "length_ang": 3.155, "bond_order": 0.21, "charge": -0.05}, {"atoms": "Ge2–Si1", "group": "SiH₃", "length_ang": 2.385, "bond_order": 0.98, "charge": 0.44, "angle_from_the_leaving_atom": 84}, {"atoms": "Ge2–O7", "group": "O(P)", "length_ang": 1.966, "bond_order": 0.5, "charge": -0.96, "hydrogen_bonds_accepted": 0, "angle_from_the_leaving_atom": 173}, {"atoms": "Ge2–H15", "group": "H", "length_ang": 1.533, "bond_order": 0.94, "charge": -0.06, "angle_from_the_leaving_atom": 76}, {"atoms": "Ge2–H16", "group": "H", "length_ang": 1.528, "bond_order": 0.94, "charge": -0.08, "angle_from_the_leaving_atom": 85}], "other_changing_bonds": [{"atoms": "Si3–H25", "length_ang": 2.006, "bond_order": 0.36}, {"atoms": "O9–H25", "length_ang": 1.132, "bond_order": 0.51}, {"atoms": "O9–H28", "length_ang": 1.035, "bond_order": 0.64}, {"atoms": "O11–H28", "length_ang": 1.529, "bond_order": 0.19}]}, {"point": "the products' complex", "molecules": "GeSiH₇PO₄ + SiH₄ + 3 H₂O", "free_energy_at_25_C_kJ_per_mol": {"ωB97M-V": 13.5, "PBE0-D3(BJ)": 28.9, "r²SCAN-D4": 21.0, "LC-ωPBE-D3(BJ)": 20.1, "ωB97M-V in C-PCM": 13.2}, "energy_without_thermal_terms_by_ωB97M-V_kJ_per_mol": -35.4, "centre": "Ge2", "centre's_charge": 0.64, "centre's_neighbours": [{"atoms": "Ge2–Si3", "group": "SiH₄, which leaves", "length_ang": 4.176, "bond_order": 0, "charge": 0.57}, {"atoms": "Ge2–Si1", "group": "SiH₃", "length_ang": 2.395, "bond_order": 0.97, "charge": 0.43}, {"atoms": "Ge2–O8", "group": "O(P)", "length_ang": 1.873, "bond_order": 0.62, "charge": -0.93, "hydrogen_bonds_accepted": 0}, {"atoms": "Ge2–H15", "group": "H", "length_ang": 1.533, "bond_order": 0.96, "charge": -0.07}, {"atoms": "Ge2–H16", "group": "H", "length_ang": 1.537, "bond_order": 0.95, "charge": -0.07}]}], "barrier": {"at_25_C_kJ_per_mol": {"ωB97M-V": 186.0, "PBE0-D3(BJ)": 179.5, "r²SCAN-D4": 175.5, "LC-ωPBE-D3(BJ)": 191.2, "ωB97M-V in C-PCM": 193.9}, "range_over_the_methods_kJ_per_mol": 18.4, "that_range_as_percent_of_ωB97M-V's_barrier": 10, "by_ωB97M-V_it_runs": "from the separate reactants to saddle 1", "its_parts_by_ωB97M-V_kJ_per_mol": {"energy_in_a_vacuum": 86.8, "the_continuum": 46.1, "zero_point_energy": -3.5, "thermal_enthalpy": -2.3, "minus_T_times_entropy": 58.9}, "the_same_rise_by_the_structures'_B3LYP-D4_kJ_per_mol": 190.6}, "rates": [{"celsius": 25, "barrier_by_ωB97M-V_kJ_per_mol": 186.0, "log10_of_the_rate_per_second_with_1_mol_per_L_of_etchant": {"ωB97M-V": -19.8, "PBE0-D3(BJ)": -18.7, "r²SCAN-D4": -18.0, "LC-ωPBE-D3(BJ)": -20.7, "ωB97M-V in C-PCM": -21.2}, "log10_of_the_dilute_rate_constant_from_the_separate_reactants_by_ωB97M-V_L_per_mol_s": -19.8}, {"celsius": 80, "barrier_by_ωB97M-V_kJ_per_mol": 196.8, "log10_of_the_rate_per_second_with_1_mol_per_L_of_etchant": {"ωB97M-V": -16.2, "PBE0-D3(BJ)": -15.3, "r²SCAN-D4": -14.7, "LC-ωPBE-D3(BJ)": -17.0, "ωB97M-V in C-PCM": -17.4}}, {"celsius": 160, "barrier_by_ωB97M-V_kJ_per_mol": 212.5, "log10_of_the_rate_per_second_with_1_mol_per_L_of_etchant": {"ωB97M-V": -12.7, "PBE0-D3(BJ)": -11.9, "r²SCAN-D4": -11.4, "LC-ωPBE-D3(BJ)": -13.3, "ωB97M-V in C-PCM": -13.6}}], "net_reaction": {"about": "That bond's reaction with the neutral reagent, between separate molecules in the continuum with no explicit water, each at 1 mol/L but for water, which is pure. Against eight measured equilibria, ωB97M-V's net reactions are 28 kJ/mol (109%) too favourable for the four in which HF replaces a borate's OH, and 6 (47%) off on average for the rest.", "smiles": "O=P(O)(O)O + [SiH3][GeH2][SiH3] >> O=P(O)(O)[O][GeH2][SiH3] + [SiH4]", "free_energy_at_25_C_kJ_per_mol": {"ωB97M-V": -17.7, "PBE0-D3(BJ)": -0.7, "r²SCAN-D4": -8.5, "LC-ωPBE-D3(BJ)": -10.1, "CCSD(T)": -10.5, "ωB97M-V in C-PCM": -14.7}, "energy_without_thermal_terms_by_ωB97M-V_kJ_per_mol": -19.0}, "other_saddles_or_held_points": {"about": "These are the structures' own B3LYP-D4 energies, with no thermal terms, above the reactants' complex. None is on the paths above.", "list": [{"between": ["the products' complex", "an intermediate with the bond broken and a new group on the centre"], "is_a_saddle": true, "energy_kJ_per_mol": 168.7, "changing_bonds_ang": ["Si–H 1.91", "O–H 1.04", "O–H 1.50", "O–H 1.18"]}, {"between": ["the reactants' complex", "an intermediate with the bond broken and a new group on the centre"], "is_a_saddle": true, "energy_kJ_per_mol": 172.2, "changing_bonds_ang": ["Ge–Si 3.49", "Ge–O 1.92", "O–H 1.44", "O–H 1.05"]}]}, "starts_in_the_search": 9548, "series": ["Ge–SiH₃, with H or SiH₃ on the centre, in which what changes is the number of SiH₃ groups on the centre", "Ge(SiH₃)–SiH₃, with H or OH on the centre, in which what changes is the number of OH groups on the centre", "Ge(SiH₃)–SiH₃, with H or F on the centre, in which what changes is the number of F groups on the centre", "MH₂ with two M′H₃ groups, one of which leaves, in which what changes is the elements M and M′", "GeH₂(SiH₃)–SiH₃ with each etchant"], "structures_ang": {"the separate cluster": ["Si -1.481 -1.152 -0.720", "Ge -0.502 0.791 0.270", "Si 1.864 0.550 0.514", "H -1.223 -2.344 0.131", "H -2.951 -0.991 -0.875", "H -0.888 -1.396 -2.061", "H -0.806 2.025 -0.609", "H -1.141 1.042 1.655", "H 2.465 1.764 1.126", "H 2.170 -0.618 1.382", "H 2.494 0.328 -0.813"], "the reactants' complex": ["Si 2.917 0.310 -1.436", "Ge 0.695 0.780 -2.181", "Si 0.035 3.035 -1.740", "O -0.343 -0.964 2.996", "P 0.867 -0.404 2.152", "O 1.209 -1.475 1.045", "O 0.381 0.907 1.436", "O 2.052 -0.147 2.996", "O -2.419 -1.555 1.487", "O -0.729 -2.672 -0.336", "O -2.071 1.022 0.615", "H 3.875 1.017 -2.329", "H 3.211 -1.144 -1.506", "H 3.144 0.785 -0.050", "H 0.643 0.552 -3.711", "H -0.321 -0.190 -1.551", "H 0.209 3.377 -0.306", "H 0.867 3.968 -2.546", "H -1.390 3.248 -2.109", "H -1.174 -1.212 2.480", "H 0.461 -1.880 0.516", "H -0.581 0.955 1.103", "H -1.983 -2.092 0.783", "H -3.171 -2.070 1.816", "H -0.606 -3.633 -0.409", "H -0.797 -2.346 -1.249", "H -2.408 0.147 0.916", "H -2.574 1.681 1.117"], "saddle 1": ["Si -0.682 -1.223 2.055", "Ge -0.288 0.910 1.062", "Si -3.423 0.988 0.720", "O 3.332 1.036 -0.531", "P 2.671 0.213 0.638", "O 3.843 0.076 1.703", "O 1.644 1.093 1.377", "O 2.126 -1.099 0.173", "O -2.097 -0.762 -1.463", "O 1.934 1.002 -2.724", "O 0.399 -1.164 -1.872", "H 0.506 -1.622 2.851", "H -1.856 -1.139 2.958", "H -0.941 -2.233 1.003", "H -0.722 2.163 1.832", "H -0.244 1.101 -0.453", "H -3.700 2.392 0.246", "H -4.754 0.313 0.485", "H -3.434 1.150 2.216", "H 1.011 -1.219 -1.086", "H 2.794 1.049 -1.397", "H 1.298 0.268 -2.556", "H -2.512 -1.632 -1.314", "H 4.610 -0.440 1.399", "H -2.357 -0.119 -0.568", "H 1.388 1.799 -2.806", "H 0.531 -1.980 -2.379", "H -1.080 -0.919 -1.569"], "the products' complex": ["Si -1.048 1.178 -3.022", "Ge -2.421 -0.417 -1.878", "Si -2.916 1.945 1.531", "O 0.453 -1.878 -0.661", "P -0.181 -0.739 0.228", "O -0.254 -1.252 1.713", "O 0.546 0.557 0.084", "O -1.676 -0.705 -0.185", "O 1.992 -1.027 3.000", "O 3.117 0.316 0.894", "O 3.054 -1.892 -0.715", "H 0.305 0.611 -3.227", "H -1.685 1.441 -4.337", "H -0.972 2.434 -2.240", "H -3.826 0.058 -1.489", "H -2.447 -1.824 -2.495", "H -2.559 2.319 0.142", "H -3.898 0.836 1.517", "H -3.522 3.119 2.209", "H 1.470 -1.886 -0.709", "H 0.620 -1.188 2.234", "H 3.673 1.110 0.889", "H 2.550 -0.543 2.343", "H 2.429 -1.883 3.128", "H 2.220 0.587 0.572", "H -1.701 1.533 2.272", "H 3.270 -1.082 -0.193", "H 3.407 -1.729 -1.604"]}, "run_times": ["search by a learned potential (OrbMol-v2) plus a model of solvation (28 atoms): 599 s on 32 vCPUs (AMD EPYC).", "convergence of saddles, with the descents to their ends, by B3LYP-D4 in C-PCM water, in PySCF, 3 runs (28 atoms): 1,131 to 1,210 s each on 16 vCPUs (AMD EPYC, Intel Xeon).", "relaxation of the lowest candidates by B3LYP-D4 in C-PCM water, in PySCF, 2 runs (28 atoms): 418 to 523 s each on 16 vCPUs (AMD EPYC).", "vibrations by B3LYP-D4 in C-PCM water, in PySCF, 3 runs (28 atoms): 802 to 882 s each on 32 vCPUs (AMD EPYC, Intel Xeon).", "search by a learned potential (OrbMol-v2) plus a model of solvation, 3 runs (11 to 17 atoms): 19 to 428 s each on 16 vCPUs (AMD EPYC, Intel Xeon).", "relaxation of the lowest candidates by B3LYP-D4 in C-PCM water, in PySCF, 4 runs (5 to 17 atoms): 15 to 276 s each on 4 vCPUs (AMD EPYC).", "vibrations by B3LYP-D4 in C-PCM water, in PySCF, 3 runs (5 to 11 atoms): 13 to 152 s each on 4 vCPUs (AMD EPYC).", "vibrations by B3LYP-D4 in C-PCM water, in PySCF, 2 runs (14 to 17 atoms): 212 to 243 s each on 16 vCPUs (AMD EPYC).", "search by a learned potential (OrbMol-v2) plus a model of solvation, 2 runs (5 to 8 atoms): 16 to 161 s each on 4 vCPUs (AMD EPYC).", "relaxation of the lowest candidates by B3LYP-D4 in C-PCM water, in PySCF (14 atoms): 252 s on 8 vCPUs (AMD EPYC).", "def2-TZVPD single points in PySCF, in four functionals in SMD water, and in ωB97M-V also in C-PCM and a vacuum, 3 runs (28 atoms): 590 to 609 s each on 8 vCPUs (AMD EPYC).", "def2-TZVPD single points in PySCF, in four functionals in SMD water, and in ωB97M-V also in C-PCM and a vacuum, 5 runs (5 to 17 atoms): 30 to 251 s each on 4 vCPUs (AMD EPYC)."]}